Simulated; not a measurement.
{"formula": "Rb3FeS3", "space_group": "Cmce", "property": "lattice thermal conductivity", "of": {"temperature_K": 300}, "method": {"name": "the phonons' Boltzmann equation with three-phonon, four-phonon and isotope scattering but none by spins, and wave-like tunnelling between branches, on forces from r²SCAN+rVV10", "program": "The DFT code, phono3py 4.13 and FourPhonon 1.3, with our own scripts for the force constants", "known_error": "In our test of r²SCAN near 300 K on 7 crystals with such strongly damped phonons, it was typically a factor of 1.4 from the measured value, and mostly too low. None of those was a metal or a magnet, or held hydrogen."}, "notes": ["The crystal is taken as perfectly ordered, and any mixing of its elements on one kind of site, as in a solid solution, would usually lower the conductivity, and greatly if their masses differ widely.", "The conductivity is a mean over directions, for the perfect lattice as it is at 0 K, whether or not that survives to this temperature.", "The force constants were fitted to the forces in 26 randomly displaced supercells, with Born charges found by perturbation theory with PBEsol+U, on the crystal as relaxed in that, with a U of 3.5 eV on Fe.", "The forces are those of the antiferromagnetic state that was calculated, at 0 K. Heat that the spins carry is left out, and so is their scattering of phonons. That scattering would lower the lattice's part, above all where the spins are disordered. In our test at 300 K, MnF₂, MnO and MnTe, and NiO and Fe₂O₃ with a U, came out at 0.7 to 1.4 times their measured conductivities, but Cr₂O₃ at 3.4 times.", "The strongest bonds set the cubic forces' share, which says little of a loosely held atom.", "The carriers' medians are weighted by the heat that each mode carries, and that of the free path needn't be the product of the other two. These medians follow whichever modes still carry the heat, so more scattering can raise them.", "Branches are counted from the lowest at each wavevector.", "The phonons' mesh has 210 wavevectors, and a listed mode's share of the heat is that of all its equivalent wavevectors together. The modes nearest Γ also stand for the longer waves that the mesh misses, so their shares, and those of the lowest frequencies, depend on the mesh. The four-phonon rates are sampled at random, so the lifetime and share of a mode that is scattered mostly that way can be far off.", "Tunnelling between branches is in the conductivity, and is left out of the shares of the heat and of the medians.", "An element's sites are numbered in the order in which the structure lists them.", "The heat capacity and the diffusivity too are the vibrations' alone.", "Wavevectors q are in the reciprocal axes of the conventional cell.", "The remaining notes are on the crystal's structure and ground state.", "Without a U, the gap in r²SCAN+rVV10 of a compound with moments on an open d shell can be several times too narrow.", "r²SCAN+rVV10 can choose the wrong magnetic order, or give one to a crystal that really has none."], "caution": "Some of these results are doubtful; see the notes after them.", "structure": {"cell": {"a": 18.753, "b": 6.902, "c": 12.905}, "sites": [["Rb", "8f", 0, 0.1318, 0.1835], ["Rb", "16g", 0.1774, 0.1479, 0.8745], ["Fe", "8d", 0.4215, 0, 0], ["S", "8f", 0, 0.2199, 0.4326], ["S", "16g", 0.1465, 0.142, 0.6217]], "relaxed_in": "r²SCAN+rVV10", "starting_structure": "a calculated one from the Materials Project"}, "values": {"conductivity_W_per_m_K": 0.6, "conductivity_by_axis_W_per_m_K": {"a": 0.57, "b": 0.54, "c": 0.69}, "isotopically_pure_conductivity_W_per_m_K": 0.6, "conductivity_in_100_nm_grains_W_per_m_K": 0.53, "conductivity_by_axis_within_one_100_nm_grain_W_per_m_K": {"a": 0.52, "b": 0.47, "c": 0.58}, "frequency_below_which_heat_is_carried_in_100_nm_grains_cm-1": {"50%": 27, "90%": 74}, "percent_of_heat_by_the_lowest_three_branches_in_100_nm_grains": 50, "lattice_thermal_diffusivity_mm2_per_s": 0.46, "isochoric_heat_capacity_MJ_per_m3_K": 1.31, "heat_carriers": {"median_free_path_nm": 10, "median_speed_km_per_s": 1.7, "median_lifetime_ps": 4.8, "percent_of_heat_capacity_that_carries_half_the_heat": 0.88}, "frequency_below_which_heat_is_carried_cm-1": {"50%": 24, "90%": 68}, "percent_of_heat_by_frequency_cm-1": {"0 to 20": 30, "20 to 40": 49, "40 to 60": 9, "60 to 80": 5, "80 to 100": 2, "100 to 120": 1, "over 120": 4}, "percent_of_heat_by_branch": {"1": 19, "2": 15, "3": 20, "4": 11, "5": 11, "6": 2, "7 to 84": 21}, "modes_that_carry_the_most_heat": [{"branch": 2, "at": "q = (0, 0, 1/5)", "equivalent_wavevectors": 2, "frequency_cm-1": 10, "speed_km_per_s": 1.8, "lifetime_ps": 94, "percent_of_heat": 5.1}, {"branch": 3, "at": "q = (0, 1/7, 0)", "equivalent_wavevectors": 2, "frequency_cm-1": 13, "speed_km_per_s": 1.7, "lifetime_ps": 49, "percent_of_heat": 3.6}, {"branch": 5, "at": "q = (0, 0, 1/5)", "equivalent_wavevectors": 2, "frequency_cm-1": 20, "speed_km_per_s": 3.8, "lifetime_ps": 15, "percent_of_heat": 3.5}, {"branch": 1, "at": "q = (1/3, 1/7, 0)", "equivalent_wavevectors": 4, "frequency_cm-1": 14, "speed_km_per_s": 1.7, "lifetime_ps": 24, "percent_of_heat": 2.6}, {"branch": 1, "at": "q = (1/3, 0, 1/5)", "equivalent_wavevectors": 4, "frequency_cm-1": 12, "speed_km_per_s": 1.7, "lifetime_ps": 26, "percent_of_heat": 2.4}, {"branch": 3, "at": "q = (1/3, 0, 1/5)", "equivalent_wavevectors": 4, "frequency_cm-1": 19, "speed_km_per_s": 2.3, "lifetime_ps": 11, "percent_of_heat": 2.1}, {"branch": 4, "at": "q = (1/3, 0, 1/5)", "equivalent_wavevectors": 4, "frequency_cm-1": 23, "speed_km_per_s": 2.6, "lifetime_ps": 8.3, "percent_of_heat": 1.9}, {"branch": 3, "at": "q = (1/3, 1/7, 1/5)", "equivalent_wavevectors": 8, "frequency_cm-1": 21, "speed_km_per_s": 2.1, "lifetime_ps": 6.6, "percent_of_heat": 1.9}], "heat_capacity_weighted_anharmonic_linewidth_percent_of_frequency": 5.7, "cubic_forces_at_classical_thermal_displacements_percent_of_harmonic": 24, "four_phonon_percent_of_heat_carrying_phonons_scattering": 16, "tunnelling_percent_of_conductivity": 29}, "ground_state": {"method": "r²SCAN+rVV10", "program": "dft", "energy_above_hull_meV_per_atom": 0, "magnetic_order": "antiferromagnetic"}, "notes_on_the_results": {"notes": ["The conductivity would be 15% higher without four-phonon scattering, and 1% lower in the relaxation-time approximation.", "Our own correction for the longest sound waves, which phono3py's mesh samples poorly, gives 10% of the conductivity.", "The grains' walls are taken to scatter every phonon. The conductivity in grains includes 0.17 W/(m K) of tunnelling, which was calculated again with the walls' scattering added to the modes' widths. The values by axis within one grain include tunnelling.", "Tunnelling isn't calculated again for the mean values without four-phonon scattering and with one isotope of each element, but is held at 0.17 W/(m K).", "By the fitted force constants, the lowest optical mode at Γ is 5 cm⁻¹, with 67% of its kinetic energy on Rb (40% on Rb2 and 27% on Rb1) and 29% on S (28% on S2); and the lowest mode of the waves that double the cell, at q = (0, 0, 1/2), is 11 cm⁻¹, moving the atoms mostly along a, with 63% of its kinetic energy on Rb (37% on Rb2 and 25% on Rb1), 24% on S (17% on S2) and 13% on Fe. Under 40 cm⁻¹ the fit can be off by tens of cm⁻¹, and can hide a weak instability. A mode can be low because its atoms are heavy, so these shares needn't show which atom is held most loosely.", "At 300 K its phonons are strongly damped. Heat then also shifts their frequencies, which is left out, and can change the value by a third or more.", "The fitted force constants give no imaginary phonon.", "Its harmonic spectrum, by frozen waves, leaves it unsettled whether any mode is imaginary. The lowest came out at 4i cm⁻¹ at Γ."]}, "run_times": {"this_property": ["Drawing of randomly displaced supercells: 3 s on 4 vCPUs (Intel Xeon).", "r²SCAN+rVV10 single point, 30 runs (spin-polarised): from 79 s (168 atoms, 2 k-points) to 4.9 min (280 atoms, 2 k-points) on 16 vCPUs (AMD EPYC), summing to 85 min.", "PBEsol+U single point, 2 runs (56 atoms, spin-polarised): 19 s (6 k-points) and 38 s (30 k-points) on 16 vCPUs (AMD EPYC).", "PBEsol+U relaxation (56 atoms, 6 k-points, spin-polarised, 5 steps): 34 s on 16 vCPUs (Intel Xeon).", "PBEsol+U single point with band energies, 2 runs (56 atoms, 30 k-points, spin-polarised): 61 s (bands at 15 k-points) and 62 s (bands at 27 k-points) on 16 vCPUs (AMD EPYC).", "PBEsol+U DFPT permittivity and Born charges with their ground state (56 atoms, 12 k-points, further k-points of its own for the field's response, spin-polarised): 2.9 min on 16 vCPUs (AMD EPYC).", "phono3py and FourPhonon, phonon Boltzmann transport with three-phonon scattering and randomly sampled four-phonon processes, after a fit of force constants to given forces (28 atoms, 210 three-phonon q-points): 4.2 min on 16 vCPUs (AMD EPYC).", "Together these used 25 vCPU-hours."]}}